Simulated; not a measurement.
{"formula": "Sr2Pd5Cu2Sb", "space_group": "P4/mbm", "property": "Mössbauer parameters", "of": {"nucleus": "121Sb"}, "method": {"name": "r²SCAN", "program": "dft", "known_error": "In our tests its isomer shifts missed 16 measured ones by 0.5 mm/s on average, and its quadrupole couplings missed 83 measured ones of various elements, three of them Sb's, by 10% in the median."}, "notes": ["The parameters are for atoms at rest. Velocities are for the γ ray of 37.13 keV. The coupling is eQVzz, for the ground level's tabulated quadrupole moment Q of −543 mb (Stone, IAEA, INDC(NDS)-0833, 2021).", "The isomer shift is against InSb, from the density at the nucleus by a straight line that is fitted to the measured shifts of 16 sites. In our tests that line put InSb itself at +0.47 mm/s, and not at zero. How well it ranks similar crystals hasn't been tested.", "Spin–orbit coupling is left out, which can move the gradients at and beside Sb. In our tests it moved some heavy elements' by next to nothing, and Bi's in Bi₂Se₃ by over half."], "structure": {"cell": {"a": 9.825, "c": 3.793}, "sites": [["Sr", "4g", 0.1749, 0.6749, 0], ["Pd", "2c", 0, 0.5, 0.5], ["Pd", "8j", 0.0641, 0.2102, 0.5], ["Cu", "4g", 0.3763, 0.8763, 0], ["Sb", "2a", 0, 0, 0]], "relaxed_in": "r²SCAN", "starting_structure": "a calculated one from the Alexandria database"}, "values": {"sites": {"Sb": {"isomer_shift_mm_per_s": 0.89, "quadrupole_coupling_mm_per_s": -6.37, "Vzz_1e21_V_per_m2": 14.5, "asymmetry": 0, "Vzz_axis": "along c"}}}, "ground_state": {"method": "r²SCAN", "program": "dft", "energy_above_hull_meV_per_atom": 47, "magnetic_order": "none"}, "notes_on_the_results": {"notes": ["By Löwdin's projections, Sb's valence shell holds 1.56 s and 3.48 p electrons, of which the p orbital along the axis of Vzz holds 1.05 electrons, and the two across it 1.21 each on average. These counts move charge from anions to cations, so they compare only between sites with like neighbours, and to about 0.03 electron. In our tests an imbalance of under 0.2 electron followed the gradient poorly. In a few test crystals an s electron was worth about −19 mm/s of shift, and a p electron +1."]}, "run_times": {"this_property": ["r²SCAN single point with electric field gradients, 2 runs (20 atoms): 22 s (252 k-points) and 26 s (500 k-points) on 16 vCPUs (Intel Xeon).", "r²SCAN single point (20 atoms, 252 k-points): 28 s on 16 vCPUs (Intel Xeon).", "Together these used 20 vCPU-minutes."]}}